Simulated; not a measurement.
{"material": "amorphous Sb₂₉Te₇₁", "family": "infrared chalcogenide glasses", "design": {"base": "Te", "second": "Sb", "second_percent": 29, "third": null, "third_percent": 0, "fourth": null, "fourth_percent": 0}, "nominal_atomic_percent": {"Sb": 29.0, "Te": 71.0}, "method": "One cell of this glass, which learned potentials quenched from the melt and DFT then relaxed. One cell's values scatter about the glass's. The melts were cooled under a load, which was chosen to bring six trial glasses near their measured densities. So fast a quench leaves more disorder than a real glass has, and the composition may really crystallise or unmix. VASP then calculated the cells in r²SCAN+rVV10 at one k-point, without spin. A learned potential proposes how the ions follow a strain or a field, and directions in which it slides are pinned. That can leave one cell's modulus a fifth too high. The moduli are Voigt's averages, an upper bound. Neighbours are counted within 0.4 Å of the sum of their covalent radii but not across four-membered rings, and their means are over the atoms. The mean bond length averages each kind of bond's median. The formation energy is from the elements' crystals and molecules, with no correction. The electrons' responses are plain r²SCAN's. The spectrum is of independent electrons on a finer mesh, with the empty bands raised by HSE06's shift. Tauc's line is fitted where α is 100,000 to 400,000 per cm. The index is at 1550 nm, from that spectrum alone. The index leaves out the defects' absorption, below the Tauc gap or under 0.25 eV in r²SCAN. A nearly gapless cell's index can be a fifth from the others'.", "check_against_measurements": {"summary": "Against measurements on chalcogenide films and glasses, this method's mean error, and its root-mean-square error in a change, were: density 3% low and 4% (32 cases, and 1 with no value); Young's modulus 14% low and 20% (32 cases); index 7% high and 11% (18 cases); dielectric constant κ 4% high and 24% (8 cases, and 2 with no value); Tauc gap 22% low and 29% (27 cases). Over amorphous materials of all sorts, they were 1% high and 2% for 50 bond lengths, and 1% high and 13% for 53 coordination numbers. Between like materials the Tauc gap did no better than predicting no change. There were too few cases to judge dielectric constant κ. No formation energy or thermal conductivity was compared.", "properties": {"density": {"bar": "met", "least_change_taken_as_resolved": "10%"}, "Young's modulus": {"bar": "missed, with an error in a change of 20%, against a bar of 13% and 44% for predicting no change", "least_change_taken_as_resolved": "22%"}, "refractive index": {"bar": "missed, with an error in a change of 11%, against a bar of 3.5% and 22% for predicting no change", "least_change_taken_as_resolved": "13%"}, "mean bond length": {"bar": "missed, with an error in a change of 2.7% among films, against a bar of 2% and 22% for predicting no change", "least_change_taken_as_resolved": "4%"}, "mean coordination number": {"bar": "missed, with an error in a change of 13% (15% among films), against a bar of 10% and 69% for predicting no change", "least_change_taken_as_resolved": "17%"}}, "failed": {"Tauc gap, between like materials": "an error in a change of 29%, against a bar of 9% and 24% for predicting no change"}}, "atoms_in_the_cell": {"Sb": 30, "Te": 73}, "density_g_per_cm3": 5.911, "youngs_modulus_gpa": 23.347, "mean_coordination": 2.699, "mean_bond_length_angstrom": 2.911, "formation_energy_ev_per_atom": 0.018, "refractive_index": 5.191, "tauc_gap_ev": 0.557, "bulk_modulus_gpa": 20.301, "shear_modulus_gpa": 8.922, "hse06_gap_between_levels_at_gamma_ev": 0.326, "failures": ["It gave no response to a field. Its gap in r²SCAN is under 0.25 eV, which is too narrow for a finite field."], "structure_from_the_learned_potential": {"cubic_cell_side_angstrom": 15.127, "positions_angstrom": {"Sb": [[0.539, 7.687, 2.375], [8.277, 6.737, 0.587], [3.008, 14.789, 5.829], [11.966, 2.27, 13.129], [4.965, 5.891, 4.994], [10.813, 6.597, 12.18], [9.262, 0.008, 6.788], [12.538, 12.064, 10.537], [1.013, 5.611, 5.695], [11.511, 10.716, 3.658], [3.683, 4.0, 12.839], [6.237, 1.605, 15.006], [6.923, 11.23, 11.667], [9.959, 9.168, 8.926], [13.133, 14.669, 7.151], [1.231, 9.574, 12.207], [0.826, 11.68, 4.52], [8.569, 14.17, 3.146], [4.752, 14.953, 11.013], [0.866, 0.228, 9.921], [6.004, 1.661, 3.883], [1.49, 6.454, 10.101], [13.766, 14.211, 2.273], [0.375, 3.244, 2.277], [10.106, 2.886, 9.594], [7.952, 3.713, 12.916], [13.878, 8.376, 7.872], [3.89, 8.235, 14.888], [3.762, 12.429, 14.522], [11.776, 11.268, 14.431]], "Te": [[14.173, 11.753, 12.986], [11.261, 3.97, 7.087], [4.604, 11.82, 10.07], [3.371, 2.08, 14.839], [14.204, 7.557, 4.795], [10.137, 11.932, 12.128], [2.479, 12.296, 11.892], [7.399, 14.862, 10.101], [11.289, 13.57, 4.03], [8.873, 7.466, 4.561], [2.927, 12.924, 2.975], [5.555, 2.642, 11.165], [14.72, 5.406, 8.283], [13.032, 1.769, 1.763], [11.702, 5.023, 3.184], [7.68, 9.803, 7.104], [13.107, 0.099, 11.489], [2.438, 5.58, 2.807], [14.729, 6.929, 12.75], [15.107, 14.519, 4.906], [13.188, 10.899, 6.386], [8.989, 13.907, 0.348], [6.623, 7.873, 2.932], [7.234, 8.415, 11.144], [9.158, 1.755, 1.108], [10.825, 7.633, 2.465], [14.407, 1.794, 8.217], [15.096, 12.895, 8.694], [3.433, 8.172, 5.872], [12.423, 3.986, 10.935], [3.667, 8.157, 12.077], [3.617, 4.025, 6.858], [12.732, 9.132, 10.43], [7.772, 3.667, 5.522], [11.733, 14.105, 15.018], [1.678, 10.173, 0.025], [11.273, 1.614, 5.57], [5.793, 3.753, 1.879], [5.853, 14.044, 5.916], [10.342, 4.863, 14.337], [10.855, 11.642, 7.728], [13.788, 10.773, 2.03], [7.809, 11.452, 3.546], [1.383, 5.955, 14.657], [2.783, 9.315, 3.392], [3.261, 0.867, 8.432], [9.435, 10.471, 1.501], [7.02, 6.102, 7.025], [6.037, 13.999, 13.398], [14.91, 14.675, 13.636], [1.448, 14.675, 1.329], [15.12, 2.475, 13.864], [14.743, 3.243, 4.958], [13.773, 5.301, 1.266], [7.548, 12.193, 8.839], [5.794, 10.458, 14.612], [3.278, 2.174, 4.307], [1.537, 9.126, 9.165], [7.373, 1.935, 7.72], [5.969, 5.903, 14.246], [8.56, 4.278, 2.37], [12.565, 8.069, 14.231], [5.658, 14.721, 1.812], [10.808, 15.016, 9.196], [11.144, 7.355, 7.165], [2.491, 11.892, 6.949], [8.484, 5.268, 10.548], [1.226, 3.172, 11.457], [5.704, 8.377, 8.489], [9.073, 8.621, 13.439], [9.396, 1.288, 12.293], [4.018, 5.576, 9.24], [4.874, 11.477, 5.372]]}}, "structure_relaxed_by_dft": {"cubic_cell_side_angstrom": 15.387, "positions_angstrom": {"Sb": [[0.765, 7.874, 2.56], [8.44, 6.574, 0.455], [3.056, 15.117, 6.003], [12.154, 2.039, 13.118], [4.97, 5.893, 5.194], [10.843, 6.774, 12.516], [9.49, 0.192, 6.854], [12.891, 12.089, 10.934], [0.977, 5.644, 5.764], [11.647, 11.024, 3.724], [3.326, 4.032, 13.185], [6.196, 1.728, 0.012], [7.207, 11.388, 11.727], [10.375, 9.43, 9.059], [13.567, 14.957, 7.201], [1.419, 9.749, 12.46], [0.875, 11.972, 4.662], [8.639, 14.33, 3.207], [5.105, 15.386, 11.365], [0.978, 0.199, 10.093], [6.033, 1.743, 4.005], [1.488, 6.578, 10.249], [13.934, 14.42, 2.346], [0.275, 3.301, 2.353], [10.309, 2.994, 9.688], [7.819, 3.814, 12.993], [14.127, 8.474, 7.895], [4.055, 8.567, 15.209], [3.831, 12.743, 14.684], [12.123, 11.271, 14.948]], "Te": [[14.494, 11.785, 13.387], [11.441, 4.076, 7.253], [4.921, 12.244, 10.218], [3.267, 2.007, 15.102], [14.462, 7.662, 4.824], [10.495, 11.692, 12.414], [2.685, 12.52, 12.005], [7.803, 15.308, 10.398], [11.368, 13.839, 4.149], [8.903, 7.705, 4.294], [2.995, 13.127, 3.074], [5.404, 2.897, 11.402], [14.874, 5.612, 8.441], [13.272, 1.769, 1.679], [11.766, 5.202, 2.976], [7.889, 10.171, 7.23], [13.339, 15.272, 11.59], [2.452, 5.63, 3.028], [15.0, 7.148, 13.02], [0.066, 14.857, 4.905], [13.391, 11.103, 6.321], [9.183, 14.129, 0.397], [6.729, 7.89, 2.578], [7.381, 8.58, 11.118], [9.22, 1.694, 1.148], [10.89, 7.823, 2.245], [14.888, 1.779, 8.299], [0.013, 13.162, 8.692], [3.363, 8.039, 6.247], [12.645, 3.908, 11.096], [3.792, 8.225, 12.415], [3.623, 4.035, 6.97], [12.977, 9.134, 10.543], [7.926, 3.823, 5.666], [11.939, 14.207, 15.295], [1.861, 10.355, 0.077], [11.465, 1.806, 5.606], [5.928, 3.865, 2.035], [5.924, 14.362, 5.973], [10.449, 4.782, 14.449], [11.236, 11.932, 7.885], [13.971, 11.07, 2.087], [8.018, 11.563, 3.625], [1.321, 6.057, 14.966], [2.928, 9.415, 3.864], [3.418, 0.736, 8.664], [9.579, 10.707, 1.462], [7.175, 6.221, 7.1], [6.225, 14.334, 13.792], [15.059, 14.757, 13.909], [1.237, 14.619, 1.219], [14.948, 2.336, 14.225], [14.824, 3.344, 5.007], [14.113, 5.457, 1.204], [7.867, 12.426, 9.03], [5.871, 10.804, 14.852], [3.292, 2.202, 4.427], [1.507, 9.289, 9.465], [7.547, 2.066, 7.858], [6.104, 5.851, 14.334], [8.796, 4.277, 2.461], [12.844, 8.126, 14.556], [5.687, 15.085, 1.953], [11.045, 0.026, 9.239], [11.396, 7.659, 7.153], [2.568, 12.16, 7.019], [8.619, 5.438, 10.763], [0.928, 3.167, 11.817], [5.965, 8.698, 8.6], [9.091, 8.677, 13.834], [9.278, 1.094, 12.565], [4.006, 5.85, 9.209], [4.885, 11.847, 5.229]]}}, "run_times": ["melt and quench on a learned NEP in LAMMPS, and an anneal on PET-MAD-S 1.6, 6 runs (97 to 103 atoms): 599 to 1,339 s each on 4 vCPUs (AMD EPYC, Intel Xeon).", "r²SCAN+rVV10 relaxation in VASP, 6 runs (97 to 103 atoms): 1,219 to 2,333 s each on 16 vCPUs (AMD EPYC, Intel Xeon).", "a step, with no result, 4 runs: 64 to 6,261 s each on 16 vCPUs (AMD EPYC, Intel Xeon).", "r²SCAN+rVV10 elastic constants in VASP, 6 runs (97 to 103 atoms): 1,023 to 2,015 s each on 16 vCPUs (AMD EPYC, Intel Xeon).", "HSE06 levels in VASP, 4 runs (97 to 103 atoms): 208 to 339 s each on 16 vCPUs (AMD EPYC, Intel Xeon).", "r²SCAN optical spectrum in VASP, 4 runs (97 to 103 atoms): 397 to 529 s each on 16 vCPUs (AMD EPYC, Intel Xeon)."]}